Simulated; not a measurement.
{"formula": "ScHf2Ru4Al", "space_group": "R-3m", "property": "optical response and colour of a metal", "method": {"name": "r²SCAN", "program": "dft", "known_error": "In our tests on 21 metals, its reflectance near 633 nm missed the measured one by 4 percentage points in the median, but by 19 to 28 in copper, TiN and AuAl₂, and in an earlier test by 38 in VN."}, "notes": ["The spectrum is that of independent particles, without local fields or spin–orbit coupling. The free electrons' damping isn't calculated, but taken as 0.1 eV. The transitions between bands are smeared by 0.1 eV, and their lifetimes, which would smooth peaks and dips, are left out.", "A reflectance is a flat surface's at normal incidence, and the colour is that of its mirror reflection in daylight. They and ε are means over polarisations. The film is free-standing and has that mean ε, and the sunlight is AM1.5G. The sphere is far smaller than the wavelength, and a value for a range is a mean over photon energy. The dip is the lowest clear local minimum from 390 to 750 nm, and its place is only rough.", "The lowest plasmon is taken as the first energy at which ε₁ rises through zero with an ε₂ under 2, or under 5 if that zero is sharp. The strongest peak of energy loss can lie far higher. Over 8 eV ε₁ often grazes zero, so the plasmon can be many eV wide, and another zero could have counted. Its energy hasn't been tested against measurement."], "values": {"unscreened_plasma_energy_of_free_electrons_eV": 4.44, "least_unscreened_plasma_energy_over_polarisations_eV": 4.36, "polarisation_of_plasmon_and_onset": "none, as they are those of the mean ε", "lowest_plasmon_eV": 15.93, "interband_onset_eV": null, "reflectance_percent": {"450 nm": 45, "550 nm": 45, "633 nm": 40, "650 nm": 40}, "permittivity_at_633_nm": {"ε1": 8.4, "ε2": 12}, "dip_in_reflectance": {"wavelength_nm": 640, "reflectance_percent": 40}, "interband_ε2": {"0.5 eV": 75, "0.75 eV": 45, "1 eV": 27, "1.25 eV": 17, "1.5 eV": 11, "2 eV": 12, "3 eV": 16, "5 eV": 14}, "colour_CIELAB": {"L*": 72, "a*": -4, "b*": -2, "C*": 4}, "sunlight_absorbed_by_an_opaque_piece_percent": 47, "daylight_through_a_10_nm_film_percent": 28, "width_of_hyperbolic_range_eV": 0.0, "absorption_of_a_small_sphere_in_water_um2_per_um3": {"400 to 700 nm": 10, "700 to 1350 nm": 8.0}, "mean_interband_ε2_from_800_to_2500_nm": 32}, "structure": {"cell": {"a": 4.481, "c": 21.808}, "sites": [["Sc", "3a", 0, 0, 0], ["Hf", "6c", 0, 0, 0.2464], ["Ru", "6c", 0, 0, 0.1257], ["Ru", "6c", 0, 0, 0.3774], ["Al", "3b", 0, 0, 0.5]], "relaxed_in": "r²SCAN", "starting_structure": "a calculated one from the Alexandria database"}, "ground_state": {"method": "r²SCAN", "program": "dft", "energy_above_hull_meV_per_atom": 18, "magnetic_order": "none"}, "notes_on_the_results": {"notes": ["The free electrons' plasma energy is 4.44 eV (4.4 across c and 4.6 along c). The mean ε₁ first rises through zero at 1.50 eV, but with an ε₂ of 12 that is too damped to count as a plasmon. The lowest zero that is sharp, or has little loss, is the plasmon at 15.93 eV.", "Up to 8 eV, the mean ε₂ of the transitions between bands has a local peak of 21 at 4.2 eV. It is already over 1 at 0.3 eV, the lowest energy that is looked at, so no onset is given. A clear window, in which it stays under 1 just above the plasmon, is looked for only where the plasmon lies under 5 eV.", "Between 0.5 and 5 eV, a small sphere of it in water absorbs with its most prominent peak at 1.45 eV, where its cross-section for each volume is 12 μm² per μm³ and ε is −0.60 + 11i for the polarisation that absorbs most. By 5 eV that cross-section has risen further, to 38. The sphere's plasmon needs ε₁ near −3.5 and a small ε₂.", "From 1.47 eV to 1.58 eV, ε₁ is negative for one polarisation and positive for another, and that is the widest of several such stretches. But to count as hyperbolic it has to be larger in size than ε₂ in both, and no such range is 0.05 eV wide. Within that stretch it comes nearest at 1.51 eV, where ε is 1.6 + 11i across c and −2.1 + 14i along c."]}, "run_times": {"this_property": ["r²SCAN single point with independent-particle optics (8 atoms, 500 k-points, 140 bands, k·p interpolation between the k-points): 88 s on 4 vCPUs (AMD EPYC)."]}}